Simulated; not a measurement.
{"formula": "Nb6WFe", "space_group": "I4/mmm", "property": "altermagnetism and spin splitting", "method": {"name": "r²SCAN", "program": "dft", "known_error": "Its classing of a given order agreed with a second analysis for all 137 antiferromagnets in our tests, so it is as sure as the calculated order and structure."}, "notes": ["The values leave out spin–orbit coupling.", "The remaining notes are on the crystal's structure and ground state.", "r²SCAN puts the magnetic metals Cr, Fe and Co too low in energy beside many of their compounds, so one that has been made can seem unstable, most of all where that element is among its competing phases.", "r²SCAN can give a metal moments that are too large, or that the real one lacks, and can choose the wrong order."], "structure": {"cell": {"a": 4.555, "c": 13.08}, "sites": [["Nb", "4e", 0, 0, 0.2481], ["Nb", "8g", 0, 0.5, 0.1201], ["W", "2a", 0, 0, 0], ["Fe", "2b", 0, 0, 0.5]], "relaxed_in": "r²SCAN", "starting_structure": "a calculated one from the Alexandria database"}, "values": {"is_altermagnet": false, "largest_spin_moment_within_a_sphere_μB": 2.27}, "ground_state": {"method": "r²SCAN", "program": "dft", "energy_above_hull_meV_per_atom": 56, "magnetic_order": "antiferromagnetic"}, "notes_on_the_results": {"notes": ["In the calculated order, spins are parallel out to 6.44 Å, and opposed in all of the Fe–Fe pairs at 7.29 Å and in none at 9.11 Å. The real crystal's pattern can be another.", "It isn't an altermagnet, since a translation takes one spin's atoms to the other's, which makes the two spins' bands the same at every k-point. None of the orders that were searched is one."]}}